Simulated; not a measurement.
{"formula": "AgInW2O8", "space_group": "P2/c", "property": "point defect", "of": {"defect": "O vacancy", "site": ["O", "4g", 0.1476, 0.1319, 0.6197]}, "method": {"name": "HSE06 supercell at one k-point, with the atoms held where r²SCAN left them after a search in PBEsol, and corrected for its size", "program": "VASP 6.6.1, with our DFT code for the band gap and the permittivities, and pydefect 0.10.1 for the correction", "known_error": "Seven anion vacancies' levels were 0.5 eV from measured ones on average."}, "notes": ["Only the nearest neighbours are listed, so longer bonds may be left out.", "In such a compound of W, HSE06's gap may be too wide as well as too narrow, and the levels' depths err with it.", "The remaining notes are on the crystal's structure and ground state.", "r²SCAN puts Cu's and Ag's filled d levels too high, so such a compound's gap is typically 0.8 to 1.5 eV too narrow, and can close."], "caution": "Some of these results are doubtful; see the notes after them.", "values": {"host_band_gap_eV": 3.52, "stable_charges": null, "transition_levels": [{"charges": "+2/+1", "above_valence_band_eV": 1.76, "below_conduction_band_eV": 1.76}, {"charges": "+1/-1", "above_valence_band_eV": null, "below_conduction_band_eV": null}]}, "structure": {"cell": {"a": 10.271, "b": 5.84, "c": 5.039, "beta": 90.84}, "sites": [["Ag", "2e", 0, 0.186, 0.25], ["In", "2f", 0.5, 0.1858, 0.25], ["W", "4g", 0.2597, 0.3223, 0.7549], ["O", "4g", 0.1476, 0.1319, 0.6197], ["O", "4g", 0.1714, 0.4051, 0.0622], ["O", "4g", 0.369, 0.3961, 0.4514], ["O", "4g", 0.3847, 0.1234, 0.8963]], "relaxed_in": "r²SCAN", "starting_structure": "a calculated one from the Materials Project"}, "ground_state": {"method": "r²SCAN", "program": "our DFT code", "energy_above_hull_meV_per_atom": 0, "magnetic_order": "none"}, "notes_on_the_results": {"notes": ["Charges from +2 to −2 were calculated, in a supercell of 96 atoms whose images lie 11.6 Å apart. There, at one mean-value k-point, away from Γ, VASP relaxed twelve defect structures with PBEsol, and then, with r²SCAN, the best at each charge that the defect held. A relaxation stops, often at its first step in the second functional, once it is predicted to gain under 4 meV more in the first or 8 meV in the second, and that gain is counted. One that runs out of steps may have up to 50 meV left. The size correction (after Kumagai and Oba) uses a static permittivity of 11.0 to 17.4 by axis. Of three sites it is on the one that is lowest at a charge of +2, by 0.23 and 0.64 eV in PBEsol. Its other charges were started only there, and on another site its levels may differ. Of the four sites that O has, only three were calculated.", "VASP then ran HSE06 on five of the defect's structures and on the perfect cell, with the atoms held. Those are the states that were stable in r²SCAN or might become so, and the hybrid hasn't tested any other charge. The valence-band top is the perfect cell's highest level, moved by r²SCAN's step from its k-point to the true top, and the gap of 3.5 eV is HSE06's by our DFT code. These values leave out spin–orbit coupling, which narrows the ground state's gap by 0.08 eV.", "At a charge of 0 it was run only without spin, between two states that have spin. So a lower state there may have been missed, and the level that skips it isn't settled.", "As the Fermi level rises through the gap, the defect's charge seems to go from +2 to +1, then −1. (+2/+1) lies 1.76 eV above the valence-band top and 1.76 eV below the conduction-band bottom. (+1/−1) isn't settled, and came out 2.76 eV above the valence-band top and 0.76 eV below the conduction-band bottom. It takes more than one electron at once, but there the charge 0 lies 0.03 eV higher, so near that a negative U isn't shown.", "Counting from the valence-band top, the study from r²SCAN's energies, in the same gap, has (+2/+1) at 1.92 eV; (+1/0) at 2.53 eV; (0/−1) at 2.76 eV; (−1/−2) at 3.52 eV.", "At a charge of +2, its nearest W (at first 1.73 Å away) moves about 0.5 Å outwards. At a charge of +1, with one unpaired electron and 80% of the atoms' spin on one W, its nearest W (at first 1.73 Å away) moves about 0.45 Å outwards. At a charge of −1, with one unpaired electron and 71% of the atoms' spin on one W, one Ag atom nearby moves 1.2 Å towards the site, and then has 3 O at 2.20 to 2.68 Å and 1 Ag at 2.53 Å, while one other Ag atom moves 0.6 Å towards the site.", "At a charge of 0, HSE06 leaves a force of 0.8 eV/Å, net of any in the perfect cell, on an atom of a localised state that misses being stable by 0.03 eV, so that state might gain up to some tenths of an eV by relaxing.", "The study in r²SCAN has these doubts, which the hybrid hasn't tested. A separate search, for the crystal's neutral vacancies, which our DFT code relaxed from a learned potential's guesses, found this defect lower, with a formation energy at the valence-band top of 3.05 eV at a charge of 0, though perhaps on another site. So a stable charge or a level may be missing or wrong here.", "Another form of this crystal is 3 meV per atom lower, so this one may be unstable to a distortion that this supercell can't hold."]}, "run_times": {"this_property": ["Our DFT code, r²SCAN single point (24 atoms, 36 k-points): 15 s on 4 vCPUs (AMD EPYC).", "Our DFT code, HSE06 single point with band energies (24 atoms, 36 k-points, bands at 6 k-points): 3.8 min on 16 vCPUs (AMD EPYC).", "Our DFT code, r²SCAN single point with band energies (24 atoms, 64 k-points, bands at 4 k-points): 21 s on 4 vCPUs (AMD EPYC).", "Our DFT code, r²SCAN DFPT Γ-point phonons, permittivity and Born charges with their ground state (24 atoms, 48 k-points, further k-points of its own for the field's response): 87 s on 16 vCPUs (AMD EPYC).", "pydefect, finite-size charge corrections, 19 runs: 2 to 3 s each on 4 vCPUs (Intel Xeon), summing to 41 s.", "Its runs, timed or not, include those on the perfect crystal, and the semilocal search for the defect's structures."]}}